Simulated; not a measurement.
{"formula": "Cs4BiSbCl12", "space_group": "I4_1/amd", "property": "effective masses", "method": {"name": "r²SCAN+rVV10 without spin–orbit coupling or phonons, as the bare bands' conductivity masses, averaged over each edge's carriers at 300 K", "program": "The DFT code and BoltzTraP2 26.3.1"}, "notes": ["A carrier's mass is the harmonic mean over directions.", "The distance to the next band is the least at one k-point, among the states within 0.1 eV of the edge.", "Spin–orbit coupling on its heavy atoms can change the masses markedly.", "The calculated cell is nearly 8 copies of a smaller one. That folds the bands, so the next band can be the same one, brought from another wavevector."], "caution": "Some of these results are doubtful; see the notes after them.", "structure": {"origin_choice": 2, "cell": {"a": 10.331, "c": 20.942}, "sites": [["Cs", "16f", 0.2304, 0, 0], ["Bi", "4a", 0, 0.75, 0.125], ["Sb", "4b", 0, 0.25, 0.375], ["Cl", "8e", 0, 0.25, 0.004], ["Cl", "8e", 0, 0.25, 0.2603], ["Cl", "16h", 0, 0.0119, 0.1302], ["Cl", "16h", 0, 0.0178, 0.3759]], "relaxed_in": "r²SCAN+rVV10", "starting_structure": "a calculated one from the Materials Project"}, "values": {"electron_mass_mₑ": 8.7, "electron_masses_by_direction_mₑ": {"in the ab plane": 6.7, "along c": 22}, "electron_density_of_states_mass_mₑ": 9.6, "effective_density_of_conduction_states_at_300_K_per_cm3": 7.4e+20, "distance_to_the_next_conduction_band_eV": 0.0, "hole_mass_mₑ": 2.3, "hole_masses_by_direction_mₑ": {"in the ab plane": 3.2, "along c": 1.4}, "hole_density_of_states_mass_mₑ": 2.3, "effective_density_of_valence_states_at_300_K_per_cm3": 8.6e+19, "distance_to_the_next_valence_band_eV": 0.32}, "ground_state": {"method": "r²SCAN+rVV10", "program": "dft", "energy_above_hull_meV_per_atom": 0, "magnetic_order": "none"}, "notes_on_the_results": {"notes": ["The gap of these bands, 0.75 eV, is well under HSE06's with spin–orbit coupling, 1.29, so their edges may be other states than the real ones, or have other shapes.", "The remaining notes are on the crystal's structure and ground state.", "The ground state's band edges weren't searched for again with spin–orbit coupling, so its gap with that may be too wide.", "Spin–orbit coupling narrows the gap in r²SCAN+rVV10 little, if at all. In our tests on such compounds of Pb, Bi or Po, that gap was typically 20 to 30% narrower than HSE06's, which may itself be too wide."], "on_the_method": {"known_error": "We have no test on bands as narrow as its electrons', whose masses depend strongly on the functional, and whose real carriers often hop as small polarons."}}, "run_times": {"this_property": ["r²SCAN+rVV10 single point with band energies, 7 runs (36 atoms, 3×3×3 k-mesh): from 9 s (bands at 1 k-point) to 2.7 min (bands at 320 k-points) on 16 vCPUs (AMD EPYC), summing to 7.5 min.", "BoltzTraP2, band interpolation and Boltzmann transport (36 atoms, 4 bands, 136 irreducible k-points): 4 s on 4 vCPUs (Intel Xeon).", "Together these used 2.0 vCPU-hours."]}}